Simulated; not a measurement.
{"material": "amorphous SiO₂/largely crystalline HfO₂ with an oxide layer of 75% Ag and 25% Mg", "family": "dipole layers between amorphous silica and largely crystalline hafnia", "design": {"dopant": "Mg", "codopant": "Ag", "share": 75}, "added_cations_1e14_per_cm2": {"Ag": 5.44, "Mg": 1.81}, "method": "Learned potentials made this structure. NEP89 quenched the two films, and PET-MAD relaxed them, and then, with every mass set to 25 u, melted the middle of the stack at 5000 K, held it at 3200 K for 4.5 ps, cooled it to 1400 K in 9 ps and then to 100 K, and relaxed it. r²SCAN at 500 eV (PAW, Γ point, dipole correction) then relaxed it for up to 12 steps, towards 0.12 eV/Å. Atoms tagged 0 stayed where the potentials put them, and those tagged 2 moved as one body. The undoped stacks' and crystalline oxides' values were calculated beforehand in the DFT code, with the same PAW files. A threshold shift is the vacuum step of a blank, which is the same stack with a layer of HfO₂, less this stack's.", "check_against_measurements": "This method missed its check: for six elements, differences between mean shifts were 0.32 V off, where 0.25 was allowed and predicting no change gives 0.44. That supports a large change's direction, and not its size. The other quantities are unchecked. No measured shift was compared for Ag.", "limits": "There is no silicon channel, gate metal or fixed charge, and the layer was put at the interface by hand. The potentials have no explicit long-range electrostatics. PET-MAD's energies favour large dipoles more than r²SCAN's do, so it probably exaggerates differences between layers. The slab's free faces can set its gap. The melt's height is fixed by an assumed volume for each oxide, which the added thickness mostly repeats.", "note": "This is one small glass. Its step scatters from glass to glass by 0.6 to 1.2 V, depending on the layer, so only the mean of many is a prediction. A state's shares are as the DFT code divides it among the atoms, and another division would give other shares.", "zero_of_the_shifts": "The blank only adds HfO₂ to HfO₂, which should shift nothing, yet its vacuum step lies 0.26 ± 0.05 V from that of the stack with no layer, for an unknown cause. So the zero of these shifts is unsure by about that much, and those from the blank were mostly more negative than the measured ones.", "threshold_shift_of_all_cells_V": {"mean": -0.831, "standard_error": 0.078, "cells": 123, "mean_from_the_stack_with_no_layer": -0.569}, "r2SCAN": {"vacuum_step_hafnia_less_silica_eV": 0.49, "slab_gap_eV": 1.332, "highest_filled_state_shares": {"Si": 0.0, "O": 0.94, "Hf": 0.04, "Ag": 0.01, "Mg": 0.0}, "lowest_empty_state_shares": {"Si": 0.02, "O": 0.27, "Hf": 0.02, "Ag": 0.68, "Mg": 0.01}, "threshold_shift_V": -2.268, "largest_force_left_eV_per_angstrom": 0.109, "dopants": {"Ag": {"effective_coordination_number": 1.9, "oxygen_bond_angstrom": 2.129, "share_of_its_oxygens_on_Si": 0.5, "share_of_its_oxygens_on_Hf": 0.5}, "Mg": {"effective_coordination_number": 3.86, "oxygen_bond_angstrom": 1.996, "share_of_its_oxygens_on_Si": 0.38, "share_of_its_oxygens_on_Hf": 0.62}}, "Si_O_Si_bridges": 45, "oxygens_on_one_Si": 6, "O_O_bonds": 0}, "structure_from_the_learned_potentials": {"cell_angstrom": [10.5, 10.5, 29.0], "elements": "Si O O Si O O O O O O O O O O Si O O O O Si O Si O Si O O O Si O O Si O Si Si O O O O O Si O O Si Si Si Si Si O O O O O O Si Si O O O Si Si Si Si O O O O O O Si Si O O O O O Hf O O Hf Hf O O O Hf Hf O Hf O Hf O O Hf O O O O O O O O O O Hf Hf O Hf O Hf Hf Hf O O Hf O O O O O O O O Hf O O O O O O Hf O O Hf O Hf Hf O Hf O Hf Hf Hf O O O Ag Mg O Ag Ag Ag O Ag O Ag O Mg O", "tags": "0110000011001011011111110101001001100110111010111110011011000011000001101222211212122212221112222212212111211111211122111211212112221111222121221111111111111", "positions_angstrom": [[5.218, 5.362, 8.248], [1.31, 6.118, 11.774], [7.953, 3.846, 9.525], [4.324, 3.213, 6.359], [1.137, 1.319, 6.175], [6.629, 0.207, 6.377], [0.399, 10.289, 8.329], [4.559, 6.758, 7.689], [1.577, 5.519, 9.157], [1.06, 2.043, 14.922], [2.836, 3.386, 5.717], [2.194, 7.564, 6.905], [0.955, 8.057, 10.019], [7.838, 1.337, 8.495], [1.529, 3.864, 9.32], [9.71, 5.903, 10.318], [4.456, 1.588, 6.488], [9.183, 9.188, 10.203], [4.8, 8.242, 12.667], [9.336, 1.505, 12.302], [5.458, 5.223, 9.83], [4.638, 9.601, 9.624], [4.41, 0.044, 10.925], [6.805, 2.693, 13.219], [0.028, 6.51, 5.757], [9.438, 10.4, 12.539], [10.154, 7.907, 7.91], [0.821, 6.459, 10.28], [5.563, 3.87, 5.483], [4.366, 4.037, 7.782], [0.814, 3.122, 13.721], [4.326, 9.26, 6.536], [7.028, 4.199, 6.185], [9.342, 4.641, 9.295], [9.616, 7.792, 12.603], [3.38, 8.829, 8.901], [7.637, 2.713, 6.393], [5.631, 8.412, 10.133], [4.044, 2.306, 12.041], [1.472, 2.885, 6.454], [4.269, 4.914, 12.073], [6.495, 6.465, 11.802], [6.037, 8.03, 11.679], [0.607, 7.782, 6.587], [3.211, 3.664, 11.974], [0.201, 0.11, 6.708], [8.906, 9.027, 11.82], [6.695, 3.893, 12.061], [0.273, 2.197, 12.443], [8.394, 2.248, 13.432], [6.228, 1.27, 12.609], [1.792, 2.91, 8.045], [9.182, 0.542, 6.396], [5.763, 5.075, 11.42], [7.585, 2.265, 9.779], [9.522, 5.233, 7.806], [6.016, 2.104, 10.178], [2.502, 3.547, 10.534], [10.381, 8.952, 9.142], [7.81, 1.194, 6.893], [5.103, 0.162, 6.929], [3.623, 8.076, 7.476], [10.475, 3.54, 9.659], [8.588, 1.712, 10.903], [5.194, 0.178, 8.537], [0.514, 9.245, 5.872], [6.644, 5.122, 7.48], [0.252, 3.848, 5.98], [9.777, 5.136, 6.219], [5.174, 1.396, 11.384], [2.262, 3.727, 13.25], [8.309, 4.967, 5.497], [0.203, 2.085, 19.378], [5.362, 8.672, 21.692], [5.363, 5.953, 21.508], [1.865, 7.207, 23.09], [1.864, 5.954, 21.508], [1.914, 7.58, 17.587], [8.891, 6.222, 19.347], [5.36, 1.952, 23.081], [7.104, 10.065, 19.878], [3.61, 0.659, 23.446], [3.671, 10.059, 19.779], [7.111, 9.79, 21.978], [0.112, 4.545, 21.995], [1.859, 3.427, 21.699], [3.69, 8.866, 18.071], [7.108, 3.099, 23.515], [8.858, 1.952, 23.084], [8.861, 3.43, 21.703], [8.746, 2.379, 17.741], [3.615, 3.523, 18.264], [5.382, 2.432, 17.89], [7.11, 8.354, 23.512], [1.855, 0.703, 21.495], [8.865, 5.958, 21.514], [8.858, 0.705, 21.495], [1.863, 8.674, 21.691], [5.264, 4.925, 17.833], [0.109, 3.098, 23.517], [5.36, 0.701, 21.494], [1.873, 4.638, 17.92], [3.611, 4.542, 21.988], [1.876, 1.018, 19.444], [0.079, 4.898, 19.875], [5.322, 6.277, 19.373], [3.613, 8.355, 23.51], [1.824, 6.148, 19.284], [7.13, 3.552, 18.29], [1.816, 0.582, 16.164], [0.157, 7.355, 19.45], [3.644, 4.826, 19.851], [5.362, 7.206, 23.091], [7.095, 7.342, 19.666], [3.381, 9.866, 16.073], [3.598, 2.139, 19.737], [7.108, 0.657, 23.451], [3.615, 5.91, 23.463], [5.466, 10.124, 17.899], [5.397, 7.663, 17.765], [2.336, 2.0, 17.512], [3.612, 9.79, 21.974], [7.029, 4.812, 19.863], [10.343, 4.382, 13.937], [7.112, 5.911, 23.468], [3.566, 7.346, 19.51], [8.862, 8.676, 21.7], [0.045, 10.05, 19.818], [8.926, 1.005, 19.344], [5.362, 3.426, 21.696], [0.12, 5.911, 23.471], [1.858, 1.952, 23.082], [7.162, 2.095, 19.697], [5.395, 0.975, 19.38], [7.112, 8.818, 18.278], [8.775, 10.125, 17.9], [0.113, 9.792, 21.976], [0.107, 0.657, 23.451], [8.864, 7.209, 23.096], [0.004, 8.862, 18.059], [7.111, 4.544, 21.993], [8.724, 4.878, 17.897], [3.609, 3.1, 23.512], [0.116, 8.355, 23.51], [5.622, 4.659, 15.792], [10.143, 5.888, 12.774], [8.793, 7.66, 17.77], [8.833, 2.298, 15.635], [4.157, 9.104, 14.392], [2.095, 7.364, 15.387], [1.8, 10.098, 18.033], [10.34, 8.724, 14.382], [6.222, 3.127, 14.595], [2.952, 7.206, 12.5], [0.337, 9.711, 16.084], [10.44, 3.72, 18.265], [7.312, 8.945, 12.047]]}, "structure_after_r2SCAN": {"cell_angstrom": [10.5, 10.5, 29.0], "elements": "Si O O Si O O O O O O O O O O Si O O O O Si O Si O Si O O O Si O O Si O Si Si O O O O O Si O O Si Si Si Si Si O O O O O O Si Si O O O Si Si Si Si O O O O O O Si Si O O O O O Hf O O Hf Hf O O O Hf Hf O Hf O Hf O O Hf O O O O O O O O O O Hf Hf O Hf O Hf Hf Hf O O Hf O O O O O O O O Hf O O O O O O Hf O O Hf O Hf Hf O Hf O Hf Hf Hf O O O Ag Mg O Ag Ag Ag O Ag O Ag O Mg O", "tags": "0110000011001011011111110101001001100110111010111110011011000011000001101222211212122212221112222212212111211111211122111211212112221111222121221111111111111", "positions_angstrom": [[5.218, 5.362, 8.248], [1.332, 6.222, 11.77], [7.937, 3.874, 9.496], [4.324, 3.213, 6.359], [1.137, 1.319, 6.175], [6.629, 0.207, 6.377], [0.399, 10.289, 8.329], [4.559, 6.758, 7.689], [1.573, 5.536, 9.139], [0.86, 2.375, 14.912], [2.836, 3.386, 5.717], [2.194, 7.564, 6.905], [0.977, 8.081, 9.99], [7.838, 1.337, 8.495], [1.514, 3.882, 9.307], [9.726, 5.938, 10.312], [4.456, 1.588, 6.488], [9.205, 9.229, 10.217], [4.806, 8.393, 12.792], [9.244, 1.65, 12.326], [5.458, 5.282, 9.826], [4.599, 9.649, 9.646], [4.322, 0.146, 10.9], [6.702, 2.805, 13.229], [0.028, 6.51, 5.757], [9.405, 10.55, 12.546], [10.154, 7.907, 7.91], [0.846, 6.488, 10.269], [5.563, 3.87, 5.483], [4.366, 4.037, 7.782], [0.681, 3.36, 13.656], [4.326, 9.26, 6.536], [7.028, 4.199, 6.185], [9.333, 4.665, 9.303], [9.669, 7.994, 12.663], [3.38, 8.829, 8.901], [7.637, 2.713, 6.393], [5.577, 8.492, 10.222], [3.997, 2.408, 12.061], [1.472, 2.885, 6.454], [4.194, 5.027, 12.037], [6.416, 6.559, 11.85], [6.004, 8.137, 11.767], [0.607, 7.782, 6.587], [3.157, 3.764, 11.966], [0.201, 0.11, 6.708], [8.908, 9.159, 11.842], [6.624, 3.969, 12.029], [0.161, 2.388, 12.408], [8.29, 2.369, 13.453], [6.159, 1.366, 12.603], [1.792, 2.91, 8.045], [9.182, 0.542, 6.396], [5.706, 5.171, 11.431], [7.539, 2.3, 9.759], [9.522, 5.233, 7.806], [5.964, 2.154, 10.146], [2.488, 3.579, 10.514], [10.381, 8.952, 9.142], [7.81, 1.194, 6.893], [5.103, 0.162, 6.929], [3.623, 8.076, 7.476], [10.463, 3.559, 9.647], [8.51, 1.776, 10.911], [5.194, 0.178, 8.537], [0.514, 9.245, 5.872], [6.644, 5.122, 7.48], [0.252, 3.848, 5.98], [9.777, 5.136, 6.219], [5.108, 1.488, 11.376], [2.168, 3.877, 13.201], [8.309, 4.967, 5.497], [0.097, 2.817, 19.341], [5.231, 9.456, 21.715], [5.232, 6.737, 21.53], [1.734, 7.992, 23.112], [1.733, 6.738, 21.53], [1.819, 8.242, 17.66], [8.76, 6.964, 19.378], [5.229, 2.736, 23.104], [6.991, 10.829, 19.88], [3.479, 1.443, 23.468], [3.534, 10.819, 19.808], [6.98, 10.574, 22.0], [-0.019, 5.329, 22.018], [1.728, 4.211, 21.722], [3.58, 9.544, 18.158], [6.977, 3.883, 23.538], [8.728, 2.736, 23.106], [8.73, 4.214, 21.725], [8.604, 3.098, 17.747], [3.485, 4.231, 18.264], [5.27, 3.13, 17.92], [6.98, 9.138, 23.534], [1.724, 1.488, 21.517], [8.735, 6.742, 21.536], [8.727, 1.489, 21.517], [1.733, 9.458, 21.714], [5.156, 5.604, 17.77], [-0.022, 3.883, 23.539], [5.229, 1.485, 21.516], [1.742, 5.328, 17.932], [3.48, 5.326, 22.01], [1.759, 1.741, 19.456], [-0.042, 5.645, 19.888], [5.211, 6.977, 19.369], [3.482, 9.14, 23.533], [1.704, 6.855, 19.324], [7.011, 4.281, 18.337], [1.778, 1.107, 16.201], [0.036, 8.092, 19.484], [3.531, 5.57, 19.835], [5.231, 7.99, 23.113], [6.961, 8.095, 19.69], [3.302, 10.362, 16.018], [3.45, 2.892, 19.752], [6.977, 1.442, 23.473], [3.484, 6.695, 23.485], [5.316, 10.831, 17.941], [5.273, 8.362, 17.786], [2.311, 2.624, 17.45], [3.482, 10.574, 21.996], [6.886, 5.579, 19.871], [10.211, 4.612, 13.84], [6.982, 6.695, 23.49], [3.466, 8.08, 19.575], [8.732, 9.461, 21.722], [-0.079, 10.806, 19.832], [8.806, 1.738, 19.367], [5.231, 4.21, 21.719], [-0.011, 6.695, 23.494], [1.727, 2.736, 23.105], [7.046, 2.845, 19.732], [5.265, 1.708, 19.41], [6.981, 9.548, 18.308], [8.667, 10.856, 17.902], [-0.018, 10.576, 21.998], [-0.024, 1.441, 23.474], [8.734, 7.993, 23.119], [-0.138, 9.567, 18.104], [6.98, 5.328, 22.016], [8.601, 5.604, 17.938], [3.478, 3.884, 23.534], [-0.014, 9.139, 23.532], [5.536, 4.824, 15.819], [10.106, 6.111, 12.72], [8.665, 8.378, 17.798], [8.713, 2.715, 15.679], [4.108, 9.428, 14.424], [2.076, 7.819, 15.553], [1.686, 10.763, 18.064], [10.348, 9.057, 14.444], [6.052, 3.302, 14.551], [2.923, 7.364, 12.638], [0.286, 10.193, 16.081], [10.306, 4.464, 18.282], [7.317, 9.024, 12.066]]}, "run_times": ["melt and quench of 2 cells with the learned potential PET-MAD, 64 runs (157 atoms): 2,581 to 6,597 s each on 4 vCPUs (AMD EPYC, Intel Xeon).", "r²SCAN relaxation, 125 runs (157 atoms): 120 to 1,118 s each on 16 vCPUs (AMD EPYC, Intel Xeon).", "HSE06 single point, 4 runs (157 atoms): 373 to 488 s each on 16 vCPUs (AMD EPYC)."]}